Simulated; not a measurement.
{"formula": "Nb2ZnIn", "space_group": "I4/mmm", "property": "relaxed structure and formation energy", "method": {"name": "r²SCAN", "program": "dft", "known_error": "On alloys and other crystals with few anions or none in our tests, it missed measured formation enthalpies by 0.05 eV per atom and volumes by 1.5% on average. Its competing phases and elements may have used any of our builds. Put on one zero, their energies agreed within 0.13 meV per atom in nine of ten, but about one magnetic run in fifty ended in another state."}, "notes": ["A learned potential took the relaxation's first steps, and DFT finished it. No distortion of lower symmetry was looked for, except any that an order of spins or orbitals brings, so the crystal may be unstable against one.", "The hull is built from a list of measured and predicted phases of these elements, in the same method. Most of those were relaxed by a learned potential and then loosely by DFT, which in a few left the potential's cell as it was.", "In our tests the cohesive energies of 22 transition metals missed by 0.4 eV per atom on average, and a compound carries its elements' errors in proportion.", "The states at the Fermi level are averaged over about 0.1 eV.", "The formation energy is relative to bcc Nb, hcp Zn and tetragonal In.", "Our list of phases has no other structure of this formula, so none was compared."], "structure": {"cell": {"a": 3.999, "c": 8.843}, "sites": [["Nb", "4d", 0, 0.5, 0.25], ["Zn", "2a", 0, 0, 0], ["In", "2b", 0, 0, 0.5]], "relaxed_in": "r²SCAN", "before_relaxation": {"source": "a calculated one from the Alexandria database", "space_group": "I4/mmm", "cell": {"a": 4.025, "c": 8.895}, "sites": [["Nb", "4d", 0, 0.5, 0.25], ["Zn", "2a", 0, 0, 0], ["In", "2b", 0, 0, 0.5]]}}, "values": {"formation_energy_eV_per_atom": -0.105, "energy_above_hull_meV_per_atom": 48, "cohesive_energy_eV_per_atom": 4.29, "band_gap_eV": 0.0, "states_at_fermi_level_per_eV_per_atom": 0.35, "unenhanced_sommerfeld_coefficient_mJ_per_K2_per_mol_of_atoms": 0.83, "density_g_per_cm3": 8.6, "volume_Å3_per_atom": 17.68, "magnetic_order": "none", "dimensions_of_bonding": 3, "is_polar": false, "nearest_neighbours_Å": {"Nb–Nb": 2.83, "Zn–In": 2.83}, "neighbours": {"Nb": "4 Nb at 2.83 Å, 4 Zn at 2.98 Å and 4 In at 2.98 Å [cuboctahedron]", "Zn": "4 In at 2.83 Å and 8 Nb at 2.98 Å [cuboctahedron]", "In": "4 Zn at 2.83 Å and 8 Nb at 2.98 Å [cuboctahedron]"}, "shortest_distances_of_other_pairs_Å": {"Zn–Zn": 4.0, "In–In": 4.0}, "lowest_mixture_of_other_formulas": [{"formula": "Nb6Zn7", "space_group": "R-3m", "share_of_atoms": 0.464, "formation_energy_eV_per_atom": -0.204, "structure_is_from": "the Materials Project"}, {"formula": "Nb3In", "space_group": "P4/mmm", "share_of_atoms": 0.286, "formation_energy_eV_per_atom": -0.085, "structure_is_from": "Alexandria"}, {"formula": "Nb2In5", "space_group": "P4/mbm", "share_of_atoms": 0.25, "formation_energy_eV_per_atom": -0.135, "structure_is_by_analogy": true}], "energy_above_that_mixture_meV_per_atom": 48}, "notes_on_the_results": {"notes": ["No lower state came from starting with parallel spins."]}, "run_times": {"relaxation_and_ground_state": ["The learned potential PET-MAD, first guess at the structure, which DFT may not use (4 atoms): 9 s on 4 vCPUs (AMD EPYC).", "r²SCAN single point, 4 runs (4 atoms): from 4 s (512 k-points, light settings) to 7 s (512 k-points, spin-polarised, light settings) on 4 vCPUs (AMD EPYC), summing to 23 s.", "r²SCAN relaxation (4 atoms, 600 k-points, 4 steps): 6 s on 4 vCPUs (AMD EPYC).", "r²SCAN relaxation (4 atoms, 3,200 k-points, 5 steps): 12 s on 16 vCPUs (AMD EPYC).", "r²SCAN single point with band energies (4 atoms, 600 k-points, bands at 278 k-points): 11 s on 4 vCPUs (AMD EPYC).", "Together these used 6.5 vCPU-minutes."]}}